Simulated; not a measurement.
{"material": "ZrO2 with Er on 6.25% of the cation sites and compensating vacancies on 1.56% of the O sites, as a (111) film at +2% biaxial strain", "series": ["ZrO2 with 2 X on cation sites and 1 anion vacancy, in a cell of 32 formula units, as a (111) film at +2% strain: the element X changes", "Fluorite oxides with 2 Er on cation sites and 1 anion vacancy, in a cell of 32 formula units, as a (111) film at +2% strain: the host changes", "ZrO2 with 2 Er on cation sites and 1 anion vacancy, in a cell of 32 formula units, as a (111) film: the strain changes"], "method": "Plane-wave PAW DFT in our DFT code, with static nuclei, in a neutral periodic cell of 32 formula units, Zr30Er2O63. Structures were searched with the learned potential PET-MAD, which also proposed the steps, and relaxed on r²SCAN+rVV10's forces at the k-point (¼, ¼, ¼). Values in r²SCAN, PBEsol and LDA are each relaxed again in that functional, on its own lattice, and HSE06's are single points on the r²SCAN+rVV10 structures. Energies, gaps and charges are taken on four k-points that include Γ, after a search for lower electronic states, which also tries spin in the main method, and in the others if the gap is narrow. A gap is between the last filled and the first empty level there, a defect's included. The smooth cutoff is centred at 570 eV, or 510 eV in HSE06. The film is a bulk cell with no surfaces, whose plane is held at this strain from the same composition's stress-free polar phase (positive is tensile). It can stretch and shear out of that plane. The polar phase's long axis is a, its polar and spacer layers alternate along b, and its polar axis is c. Space groups are those of the pure oxides. The starting state was tested for a plateau by relaxing its atoms further, towards 0.001 eV/Å, and then its cell if they moved, and any fall of over 0.5 meV per formula unit was kept. The reversed states and any minimum on a route weren't tested so. The cations are in one fixed quasi-random arrangement. The 4f shell of Er is held in the core. Coordinations are Hoppe's effective ones, with their weighted bond lengths. The dopants' and vacancies' sites aren't searched again in the reversed state, so it can differ in energy. Uniform reversal is a climbing elastic band on which the rows of anions along c are held in step, as is the ions' net shift along a and b. The atoms are otherwise free. A barrier is its top over the starting state. That top wasn't tested for a second unstable direction, so a lower way may lie beside it. The polarisation is half the charge that a reversal moves along c, by Berry phases. Those phases, and the images' and the reversed state's energies, are at (¼, ¼, ¼). The steepest slope is the field along c at which the band's own path would run downhill throughout. Nothing is relaxed in a field, so it only estimates the intrinsic coercive field. Real films switch by nuclei and moving walls, at lower fields. The free path holds no atoms, and its barrier depends on the cell's size. It was searched with PET-MAD, on which its way between the saddles rests. The other methods have only the saddle that is highest in the main one.", "known_errors": ["The checks against measurements give mean differences, for r²SCAN+rVV10 unless another method is named. Our marks were set beforehand. A value's is in brackets, and changes between compositions or stresses have to be within 50% of their size, with 80% going the right way.", "The polarisation by the tetragonal route, against spontaneous ones inferred from Y-doped HfO2 films: 12% off on 3 values (mark 20%). This met our marks.", "That polarisation, against √3 times the remanent one of (111) HfO2 films with Ce, Y or Zr: 2.1 times as large on 5 values (mark 20%); the changes are 46% off; 2 of 2 go the right way. This missed our marks. A remanent value counts only the part of a film that is polar and switches.", "The steepest slope of a uniform reversal's energy against its polarisation, on the route where it's least, against the coercive fields along c of (111) HfO2 films with Ce, Y or Zr: 7.7 times as large on 5 values (mark 50%). This missed our marks. Films switch by nuclei and moving walls.", "Barriers have no measured values. Other dopants weren't checked, nor the effects of vacancies or strain.", "VASP's r²SCAN+rVV10 differs by 4% on 22 barriers (of 74 meV per formula unit on average).", "In undoped crystals, on 24 barriers (of 106 meV per formula unit on average), the differences from the RPA are 5% for r²SCAN+rVV10, 7% for r²SCAN, 5% for PBEsol, 9% for LDA and 12% for HSE06.", "The free path is searched twice, the second time harder, and the lower sound one is kept. ", "Our DFT code warns that the Berry phases' mesh is coarse, but 2×2×4 k-points changed 15 polarisations by 0.3% at most.", "Another quasi-random arrangement of the dopants changed 48 uniform barriers by 11% on average, and 37 meV per formula unit at most."], "starting_state": {"r²SCAN+rVV10": {"a_b_c_A": [5.319, 5.117, 5.142], "angles_deg": [91.4, 91.5, 91.4], "volume_per_cation_site_A3": 34.96, "by_element": {"Er": {"coordination": 6.4, "bond_A": 2.268, "bader_charge_e": 2.21}, "Zr": {"coordination": 6.5, "bond_A": 2.151, "bader_charge_e": 2.69}, "O": {"coordination": 3.3, "bond_A": 2.156, "bader_charge_e": -1.35}}, "mean_anion_shifts_from_fluorite_A": {"tetragonal_along_a": 0.353, "polar_along_c": 0.24, "antipolar_along_c": 0.236}, "mean_stress_in_the_plane_GPa": 5.8}, "gap_eV": {"r²SCAN+rVV10": 3.8, "HSE06": 4.91}}, "uniform_reversal": {"by the tetragonal structure": {"motion": "The threefold oxygens go back through their fluorite sites, and the same layers end polar.", "barrier_meV_per_formula_unit": {"r²SCAN+rVV10": 20.8, "r²SCAN": 19.9, "HSE06": 21.2}, "polarisation_uC_per_cm2": {"r²SCAN+rVV10": 42.3, "r²SCAN": 39.9, "PBEsol": 43.2, "LDA": 45.3}, "steepest_slope_as_a_field_there_and_back_MV_per_cm": {"r²SCAN+rVV10": [6.1, 4.2], "r²SCAN": [6.7, 3.9], "PBEsol": [6.9, 4.2], "LDA": [6.8, 5.7]}, "reversed_state's_energy_meV_per_formula_unit": {"r²SCAN+rVV10": 9.9, "r²SCAN": 9.8, "PBEsol": 9.3, "LDA": 9.2}, "r²SCAN+rVV10": {"tetragonal_minimum": "yes", "polarisation_normal_to_the_film_uC_per_cm2": 24.0, "anions'_mean_travel_against_the_cations_A": 0.477, "effective_charge_of_an_anion_over_that_travel_e": -1.96, "images": {"charge_switched_uC_per_cm2": [0.0, 5.9, 12.2, 19.4, 27.2, 34.5, 40.5, 45.1, 54.5, 65.3, 71.5, 78.0, 84.5], "energy_meV_per_formula_unit": [0.0, 3.6, 10.0, 12.9, 9.6, 3.2, -0.2, 4.4, 14.9, 20.6, 18.8, 13.4, 9.9], "largest_force_left_eV_per_A": 0.03}}, "top": {"r²SCAN+rVV10": {"a_b_c_A": [5.298, 5.133, 5.124], "angles_deg": [91.5, 91.9, 91.5], "volume_per_cation_site_A3": 34.79, "by_element": {"Er": {"coordination": 6.6, "bond_A": 2.263, "bader_charge_e": 2.21}, "Zr": {"coordination": 6.2, "bond_A": 2.139, "bader_charge_e": 2.69}, "O": {"coordination": 3.2, "bond_A": 2.147, "bader_charge_e": -1.35}}, "mean_anion_shifts_from_fluorite_A": {"tetragonal_along_a": 0.316, "polar_along_c": -0.124, "antipolar_along_c": -0.115}, "mean_stress_in_the_plane_GPa": 4.1}, "gap_eV": {"r²SCAN+rVV10": 4.06, "HSE06": 5.16}}}, "with the layers changing roles": {"motion": "The spacer layers turn polar as the polar ones turn into spacers. Halfway is the Pbcn structure, or the tetragonal one where the antipolar shift vanishes.", "barrier_meV_per_formula_unit": {"r²SCAN+rVV10": 16.5, "PBEsol": 15.6, "HSE06": 14.3}, "polarisation_uC_per_cm2": {"r²SCAN+rVV10": 41.0, "r²SCAN": 38.4, "PBEsol": 41.5, "LDA": 43.1}, "steepest_slope_as_a_field_there_and_back_MV_per_cm": {"r²SCAN+rVV10": [5.0, 3.2], "r²SCAN": [4.4, 3.0], "PBEsol": [4.9, 3.0], "LDA": [4.9, 4.6]}, "reversed_state's_energy_meV_per_formula_unit": {"r²SCAN+rVV10": 9.1, "r²SCAN": 7.3, "PBEsol": 8.9, "LDA": 11.1}, "antipolar_shift_near_halfway_A": {"r²SCAN+rVV10": 0.03, "r²SCAN": 0.04, "PBEsol": 0.04, "LDA": 0.04}, "r²SCAN+rVV10": {"polarisation_normal_to_the_film_uC_per_cm2": 23.3, "anions'_mean_travel_against_the_cations_A": 0.463, "effective_charge_of_an_anion_over_that_travel_e": -1.96, "images": {"charge_switched_uC_per_cm2": [0.0, 6.5, 12.1, 17.1, 22.1, 26.0, 30.1, 36.6, 46.5, 54.7, 65.2, 74.0, 81.9], "energy_meV_per_formula_unit": [0.0, 3.7, 9.6, 13.6, 14.9, 14.3, 12.3, 8.2, 6.6, 12.2, 16.5, 13.2, 9.1], "largest_force_left_eV_per_A": 0.03}}, "top": {"r²SCAN+rVV10": {"a_b_c_A": [5.285, 5.147, 5.121], "angles_deg": [91.4, 92.1, 91.5], "volume_per_cation_site_A3": 34.77, "by_element": {"Er": {"coordination": 6.5, "bond_A": 2.263, "bader_charge_e": 2.21}, "Zr": {"coordination": 6.2, "bond_A": 2.139, "bader_charge_e": 2.69}, "O": {"coordination": 3.2, "bond_A": 2.146, "bader_charge_e": -1.35}}, "mean_anion_shifts_from_fluorite_A": {"tetragonal_along_a": 0.317, "polar_along_c": -0.122, "antipolar_along_c": 0.13}, "mean_stress_in_the_plane_GPa": 3.4}, "gap_eV": {"r²SCAN+rVV10": 4.01, "HSE06": 5.13}}}, "across the cation planes": {"motion": "The threefold oxygens go on through a plane of cations, by the Pbcm structure. That moves charge the opposite way to the other two routes.", "barrier_meV_per_formula_unit": {"r²SCAN+rVV10": 149.2, "r²SCAN": 159.6, "PBEsol": 150.0, "LDA": 152.5, "HSE06": 177.5}, "polarisation_uC_per_cm2": {"r²SCAN+rVV10": 70.5, "r²SCAN": 72.2, "PBEsol": 70.2, "LDA": 70.2}, "steepest_slope_as_a_field_there_and_back_MV_per_cm": {"r²SCAN+rVV10": [16.5], "r²SCAN": [17.2, 16.0], "PBEsol": [17.0, 15.8], "LDA": [18.4, 16.8]}, "reversed_state's_energy_meV_per_formula_unit": {"r²SCAN+rVV10": -2.6, "r²SCAN": -2.6, "PBEsol": -3.0, "LDA": -3.0}, "r²SCAN+rVV10": {"polarisation_normal_to_the_film_uC_per_cm2": 40.0, "anions'_mean_travel_against_the_cations_A": 0.777, "effective_charge_of_an_anion_over_that_travel_e": -2.01, "images": {"charge_switched_uC_per_cm2": [0.0, 8.6, 18.8, 32.3, 48.1, 68.6, 89.2, 106.9, 121.3, 132.4, 140.9], "energy_meV_per_formula_unit": [0.0, 7.3, 32.1, 79.5, 126.5, 148.8, 128.7, 83.0, 35.2, 5.7, -2.6], "largest_force_left_eV_per_A": 0.05}}, "top": {"r²SCAN+rVV10": {"a_b_c_A": [5.363, 5.059, 5.086], "angles_deg": [92.8, 91.6, 91.5], "volume_per_cation_site_A3": 34.43, "by_element": {"Er": {"coordination": 6.0, "bond_A": 2.267, "bader_charge_e": 2.21}, "Zr": {"coordination": 6.0, "bond_A": 2.136, "bader_charge_e": 2.67}, "O": {"coordination": 3.1, "bond_A": 2.129, "bader_charge_e": -1.34}}, "mean_anion_shifts_from_fluorite_A": {"tetragonal_along_a": 0.347, "polar_along_c": 0.612, "antipolar_along_c": 0.61}, "mean_stress_in_the_plane_GPa": 7.2}, "gap_eV": {"r²SCAN+rVV10": 3.71, "HSE06": 4.75}}}}, "easiest_uniform_route": {"r²SCAN+rVV10": "with the layers changing roles", "r²SCAN": "with the layers changing roles", "PBEsol": "with the layers changing roles", "HSE06": "with the layers changing roles"}, "lowest_free_path_found": {"search": "PET-MAD relaxed 14 paths, towards 3 reversed states. The one that was kept, by its r²SCAN+rVV10 top, began as the route with the layers changing roles, taken as a moving front. It has 2 high summits in PET-MAD, of which r²SCAN+rVV10 refined 2.", "barrier_meV_per_formula_unit": {"r²SCAN+rVV10": 11.7, "r²SCAN": 9.7, "PBEsol": 10.6, "LDA": 11.8, "HSE06": 8.2}, "r²SCAN+rVV10": {"barrier_eV_per_cell": 0.37, "barrier_over_the_lowest_uniform_one": 0.71, "rows_of_oxygen_at_the_top": {"under a fifth of the way": 0, "on their way": 7, "over four fifths of the way": 9}}, "top": {"r²SCAN+rVV10": {"a_b_c_A": [5.284, 5.147, 5.122], "angles_deg": [91.3, 92.1, 91.5], "volume_per_cation_site_A3": 34.78, "by_element": {"Er": {"coordination": 6.5, "bond_A": 2.267, "bader_charge_e": 2.21}, "Zr": {"coordination": 6.3, "bond_A": 2.14, "bader_charge_e": 2.69}, "O": {"coordination": 3.2, "bond_A": 2.147, "bader_charge_e": -1.35}}, "mean_anion_shifts_from_fluorite_A": {"tetragonal_along_a": 0.325, "polar_along_c": -0.14, "antipolar_along_c": 0.156}, "mean_stress_in_the_plane_GPa": 3.2}, "gap_eV": {"r²SCAN+rVV10": 4.02, "HSE06": 5.15}}}, "changes": {"from": "ZrO2 with Er on 6.25% of the cation sites and compensating vacancies on 1.56% of the O sites, as a (111) film at 0% biaxial strain", "the barrier to uniform reversal by the tetragonal structure, in meV per formula unit": {"r²SCAN+rVV10": -11.0, "r²SCAN": -11.6, "HSE06": -10.6, "methods_agree_on_the_sign": "yes"}, "the barrier to uniform reversal with the layers changing roles, in meV per formula unit": {"r²SCAN+rVV10": -16.6, "r²SCAN": -17.9, "PBEsol": -17.2, "HSE06": -17.6, "methods_agree_on_the_sign": "yes"}, "the barrier to uniform reversal across the cation planes, in meV per formula unit": {"r²SCAN+rVV10": 13.9, "r²SCAN": 13.3, "PBEsol": 11.9, "LDA": 14.6, "HSE06": 12.1, "methods_agree_on_the_sign": "yes"}, "the barrier on the lowest free path found, in meV per formula unit": {"r²SCAN+rVV10": -16.6, "r²SCAN": -18.6, "PBEsol": -17.3, "LDA": -12.0, "HSE06": -20.1, "methods_agree_on_the_sign": "yes", "note": "The two paths lead to different reversed states, by different routes, which the methods can rank differently."}, "the polarisation that reverses by the tetragonal structure, in μC/cm²": {"r²SCAN+rVV10": -6.0, "r²SCAN": -6.7, "PBEsol": -5.9, "LDA": -5.4, "methods_agree_on_the_sign": "yes"}, "the polarisation that reverses across the cation planes, in μC/cm²": {"r²SCAN+rVV10": 4.1, "r²SCAN": 4.5, "PBEsol": 3.9, "LDA": 3.6, "methods_agree_on_the_sign": "yes"}}, "r²SCAN+rVV10_structure_at_the_top_with_the_layers_changing_roles": {"cell_A": [[10.568, -0.064, -0.184], [-0.202, 10.289, -0.184], [-0.202, -0.064, 10.239]], "fractional_positions": {"Er": "0.0031 0.9944 0.0265; 0.2368 0.5006 0.2772", "Zr": "0.0116 0.9966 0.5252; 0.9912 0.2545 0.2777; 0.9929 0.2567 0.7757; 0.0075 0.5008 0.0211; 0.0142 0.4924 0.5250; 0.9897 0.7553 0.2778; 0.9924 0.7508 0.7726; 0.2378 0.9914 0.2804; 0.2411 0.9849 0.7737; 0.2378 0.2288 0.0025; 0.2596 0.2492 0.5212; 0.2407 0.4929 0.7782; 0.2561 0.7554 0.0279; 0.2600 0.7490 0.5224; 0.5039 0.0132 0.0264; 0.5147 0.0001 0.5308; 0.5007 0.2484 0.2813; 0.4906 0.2616 0.7831; 0.5107 0.5193 0.0128; 0.5120 0.4989 0.5233; 0.4918 0.7622 0.2805; 0.4895 0.7627 0.7787; 0.7403 0.9942 0.2716; 0.7451 0.9839 0.7736; 0.7605 0.2414 0.0133; 0.7597 0.2466 0.5200; 0.7326 0.4947 0.2692; 0.7431 0.4869 0.7708; 0.7610 0.7471 0.0119; 0.7589 0.7457 0.5161", "O": "0.1646 0.1078 0.1326; 0.0854 0.1083 0.3755; 0.1763 0.1036 0.6224; 0.1035 0.1200 0.8781; 0.1012 0.3615 0.1428; 0.1408 0.3614 0.4054; 0.1043 0.3645 0.6508; 0.1396 0.3679 0.8966; 0.1641 0.6051 0.1082; 0.0862 0.6134 0.3789; 0.1748 0.6053 0.6245; 0.0853 0.6027 0.8642; 0.1070 0.8555 0.1544; 0.1446 0.8682 0.4048; 0.1019 0.8659 0.6499; 0.1434 0.8611 0.8956; 0.4060 0.1675 0.1173; 0.3397 0.1436 0.3728; 0.4265 0.1443 0.6252; 0.3465 0.1323 0.8712; 0.3972 0.3860 0.3847; 0.3543 0.3829 0.6512; 0.3848 0.3813 0.9154; 0.4099 0.6389 0.1288; 0.3417 0.6564 0.3759; 0.4246 0.6421 0.6232; 0.3452 0.6383 0.8779; 0.3506 0.8914 0.1494; 0.3962 0.8932 0.4000; 0.3555 0.8813 0.6519; 0.3915 0.8860 0.9018; 0.6523 0.1295 0.1379; 0.5925 0.1105 0.3836; 0.6778 0.1025 0.6254; 0.5965 0.1225 0.8824; 0.5625 0.3938 0.1568; 0.6479 0.3649 0.3961; 0.6013 0.3623 0.6468; 0.6399 0.3752 0.9003; 0.6637 0.6206 0.1236; 0.5862 0.6143 0.3772; 0.6758 0.5990 0.6181; 0.5981 0.6227 0.8702; 0.5910 0.8857 0.1522; 0.6467 0.8674 0.3976; 0.6035 0.8630 0.6496; 0.6399 0.8750 0.9031; 0.9014 0.1456 0.1294; 0.8383 0.1396 0.3755; 0.9242 0.1415 0.6218; 0.8477 0.1282 0.8753; 0.8359 0.3862 0.1430; 0.8943 0.3845 0.3963; 0.8558 0.3793 0.6491; 0.8903 0.3730 0.8979; 0.9172 0.6428 0.1199; 0.8328 0.6419 0.3652; 0.9211 0.6403 0.6154; 0.8442 0.6264 0.8756; 0.8449 0.8794 0.1487; 0.8943 0.8836 0.3976; 0.8534 0.8798 0.6453; 0.8855 0.8681 0.8906"}}, "run_times": ["tighter r²SCAN+rVV10 relaxations of the phases in our DFT code, 6 runs (95 atoms): 48 to 155 s each on 8 vCPUs (AMD EPYC 9755, Intel Xeon, Intel Xeon 6975P-C).", "one route's r²SCAN+rVV10 relaxations and elastic bands in our DFT code, with starts and steps from PET-MAD, 3 runs (95 atoms): 785 to 970 s each on 8 vCPUs (AMD EPYC 9755).", "a search for paths with PET-MAD, and its r²SCAN+rVV10 saddles in our DFT code, 2 runs (95 atoms): 1,140 to 1,293 s each on 16 vCPUs (AMD EPYC 9755, Intel Xeon 6975P-C).", "r²SCAN+rVV10 single points in our DFT code, with a search for lower electronic states and Bader charges (95 atoms): 1,815 s on 8 vCPUs (AMD EPYC 9755).", "the phases, bands and saddle relaxed again in r²SCAN, in our DFT code, with steps from PET-MAD (95 atoms): 2,004 s on 8 vCPUs (AMD EPYC 9755).", "tighter r²SCAN relaxations of the phases in our DFT code (95 atoms): 295 s on 8 vCPUs (AMD EPYC 9755).", "r²SCAN single points in our DFT code, with a search for lower electronic states (95 atoms): 693 s on 8 vCPUs (AMD EPYC 9755).", "the phases, bands and saddle relaxed again in PBEsol, in our DFT code, with steps from PET-MAD (95 atoms): 1,109 s on 8 vCPUs (AMD EPYC 9755).", "tighter PBEsol relaxations of the phases in our DFT code (95 atoms): 204 s on 8 vCPUs (AMD EPYC 9755).", "PBEsol single points in our DFT code, with a search for lower electronic states (95 atoms): 534 s on 8 vCPUs (AMD EPYC 9755).", "the phases, bands and saddle relaxed again in LDA, in our DFT code, with steps from PET-MAD (95 atoms): 1,802 s on 8 vCPUs (AMD EPYC 9755).", "tighter LDA relaxations of the phases in our DFT code (95 atoms): 153 s on 8 vCPUs (AMD EPYC 9755).", "LDA single points in our DFT code, with a search for lower electronic states (95 atoms): 394 s on 8 vCPUs (AMD EPYC 9755).", "HSE06 single points in our DFT code, with a search for lower electronic states, 2 runs (95 atoms): 13 to 64 s each on one H100.", "r²SCAN+rVV10 single points in our DFT code, with a search for lower electronic states and Berry phases (95 atoms): 1,942 s on 8 vCPUs (AMD EPYC 9755).", "r²SCAN single points in our DFT code, with a search for lower electronic states and Berry phases (95 atoms): 1,688 s on 8 vCPUs (AMD EPYC 9755).", "PBEsol single points in our DFT code, with a search for lower electronic states and Berry phases (95 atoms): 1,245 s on 8 vCPUs (AMD EPYC 9755).", "LDA single points in our DFT code, with a search for lower electronic states and Berry phases (95 atoms): 1,254 s on 8 vCPUs (AMD EPYC 9755)."]}